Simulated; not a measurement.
{"formula": "GdPt2Si2", "space_group": "P4/nmm", "property": "Mössbauer parameters", "of": {"nucleus": "155Gd"}, "method": {"name": "r²SCAN", "program": "dft", "known_error": "In our tests its isomer shifts missed 17 measured ones by 0.02 mm/s on average, of a range of 0.7."}, "notes": ["The parameters are for atoms at rest. Velocities are for the γ ray of 86.5 keV. The coupling is eQVzz, for the ground level's tabulated quadrupole moment Q of +1270 mb (Stone, IAEA, INDC(NDS)-0833, 2021).", "The isomer shift is against a source in SmPd₃, from the density at the nucleus by a straight line that is fitted to the measured shifts of 17 sites. Thirteen of those sites are in closely related silicides, and none is in an oxide. In our tests on three metals, Vzz was 0.4 to 1.6 times the measured one.", "Spin–orbit coupling is left out, which can move the gradients at and beside Gd and Pt. In our tests it moved some heavy elements' by next to nothing, and Bi's in Bi₂Se₃ by over half.", "The gradients are those of the magnetic state, whose order, uneven filling of the orbitals or slight distortion can give a site a gradient or an asymmetry that the structure's symmetry forbids.", "The remaining notes are on the crystal's structure and ground state.", "r²SCAN can choose the wrong magnetic order in a metal."], "caution": "The crystal's structure or ground state is in some doubt; see the notes after the results.", "structure": {"origin_choice": 2, "cell": {"a": 4.199, "c": 9.826}, "sites": [["Gd", "2c", 0.25, 0.25, 0.2543], ["Pt", "2a", 0.75, 0.25, 0], ["Pt", "2c", 0.25, 0.25, 0.6232], ["Si", "2b", 0.75, 0.25, 0.5], ["Si", "2c", 0.25, 0.25, 0.8672]], "relaxed_in": "r²SCAN", "starting_structure": "a measured one from the Crystallography Open Database"}, "values": {"sites": {"Gd": {"isomer_shift_mm_per_s": 0.64, "quadrupole_coupling_mm_per_s": 2.12, "Vzz_1e21_V_per_m2": 4.82, "asymmetry": 0.02, "Vzz_axis": "along c"}}}, "ground_state": {"method": "r²SCAN", "program": "dft", "energy_above_hull_meV_per_atom": 0, "magnetic_order": "antiferromagnetic", "kind_of_order_is_decided_in_this_method": false}, "notes_on_the_results": {"notes": ["No hyperfine field is given, since in our tests at Eu and Gd its contact part was 3 to 8 times the whole measured field.", "The remaining notes are on the crystal's structure and ground state.", "The magnetic order is undecided, since the lowest states are too close to rank with confidence."]}, "run_times": {"this_property": ["r²SCAN single point with electric field gradients, 2 runs (20 atoms, spin-polarised): 60 s (294 k-points) and 2.7 min (576 k-points) on 16 vCPUs (AMD EPYC)."]}}